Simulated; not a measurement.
{"material": "amorphous Hf₅₄Al₂₃Sr₂₃ oxynitride with 50% N", "nominal_atomic_percent": {"Al": 9.9, "Hf": 23.24, "N": 28.49, "O": 28.49, "Sr": 9.9}, "how_its_cells_were_made": "The learned potential PET-MAD-S 1.6 cooled 6 melts of about 101 atoms (starting temperature 4400 to 4500 K) at 98 to 99 K/ps, with its pressure corrected to DFT's, to 45% of their starting temperature, and then to 300 K in a few ps. VASP, in r²SCAN+rVV10 without spin, then relaxed each glass's atoms and volume at 0 K. Springs kept the hot anions from pairing. So fast a quench leaves more disorder than a real glass has, and the composition may really crystallise or unmix.", "cell": "Number 2 of 6. One cell's values scatter about the glass's.", "atoms_in_the_cell": {"Al": 10, "Hf": 23, "N": 28, "O": 28, "Sr": 9}, "structure": {"method": "A learned potential's quench, last relaxed in r²SCAN+rVV10 by our DFT code.", "cubic_cell_side_angstrom": 11.202, "positions_angstrom": {"Al": [[6.62, 10.81, 5.12], [1.25, 8.82, 9.55], [5.41, 4.78, 3.15], [3.21, 6.31, 3.68], [5.65, 7.2, 1.55], [2.72, 0.44, 1.88], [4.39, 5.19, 6.41], [6.29, 3.06, 10.03], [8.99, 3.12, 4.67], [1.96, 5.95, 8.61]], "Hf": [[0.18, 4.65, 11.17], [1.3, 4.8, 5.58], [2.94, 6.84, 0.51], [10.5, 6.95, 8.31], [11.0, 5.89, 2.76], [5.75, 1.58, 1.62], [6.15, 0.09, 8.14], [11.16, 7.84, 5.19], [0.72, 1.56, 10.62], [10.25, 11.03, 5.23], [9.98, 10.45, 8.56], [7.98, 5.22, 1.03], [5.88, 7.52, 5.01], [2.24, 0.32, 7.68], [3.55, 10.07, 10.85], [6.6, 2.86, 7.08], [2.51, 9.27, 4.59], [4.85, 9.72, 2.55], [8.96, 5.67, 5.88], [8.34, 0.39, 2.75], [8.8, 2.04, 10.85], [8.36, 8.51, 3.4], [8.05, 8.65, 6.82]], "N": [[7.0, 1.71, 8.98], [10.1, 0.87, 9.71], [6.06, 9.26, 6.11], [2.7, 5.2, 7.11], [7.98, 10.06, 8.39], [10.93, 6.15, 6.46], [1.69, 0.12, 0.43], [4.51, 8.49, 0.77], [6.39, 8.18, 2.92], [7.92, 7.26, 5.11], [8.41, 10.19, 4.72], [7.58, 0.93, 0.88], [6.39, 1.0, 6.27], [2.35, 10.12, 9.04], [6.16, 0.06, 3.31], [4.45, 0.11, 1.09], [2.8, 10.14, 2.9], [10.25, 4.56, 4.25], [8.17, 3.82, 6.2], [7.76, 3.88, 10.77], [4.31, 5.96, 2.05], [10.52, 2.73, 0.53], [10.26, 7.67, 3.39], [1.42, 5.74, 1.31], [8.53, 6.81, 7.79], [1.72, 7.17, 4.49], [0.24, 5.4, 9.26], [9.9, 5.68, 1.12]], "O": [[4.73, 5.65, 4.62], [1.3, 2.89, 5.84], [5.14, 9.97, 9.51], [3.21, 6.05, 9.92], [2.35, 4.71, 3.87], [5.05, 2.76, 0.04], [1.9, 8.5, 11.15], [10.1, 8.95, 6.75], [1.43, 1.85, 8.72], [1.48, 7.63, 8.27], [8.35, 2.31, 3.27], [6.9, 6.79, 0.32], [0.57, 9.75, 4.8], [5.32, 6.62, 6.92], [10.4, 0.22, 3.21], [4.95, 3.56, 6.2], [8.78, 9.7, 1.79], [1.77, 3.34, 10.85], [9.93, 1.77, 5.36], [7.04, 5.18, 2.76], [5.13, 3.07, 2.94], [5.71, 4.04, 8.68], [3.02, 10.45, 6.09], [11.18, 0.12, 7.12], [4.1, 8.13, 4.1], [2.5, 1.82, 2.86], [10.68, 8.82, 9.56], [4.08, 1.02, 7.99]], "Sr": [[3.98, 8.61, 7.67], [3.12, 3.7, 1.55], [3.39, 3.24, 8.98], [3.94, 1.83, 4.9], [7.24, 9.7, 11.02], [6.54, 6.15, 9.12], [10.66, 2.6, 7.51], [0.23, 2.39, 3.22], [0.16, 9.62, 1.73]]}}, "density": {"method": "The volume that VASP's r²SCAN+rVV10 gave after the learned potential's quench.", "known_error": "It was 4% from the measured density (root mean square) in 45 oxide glasses and dense films.", "g_per_cm3": 7.09}, "thermal_conductivity": {"method": "Calculated by the harmonic theory of Allen and Feldman, in r²SCAN+rVV10 without spin, by our plane-wave PAW DFT code. That relaxed the cell's atoms again at its volume, to 0.003 eV/Å, and found its force constants by perturbation theory, at 500 eV and Γ. They were interpolated to 4×4×4 wavevectors, with the long-ranged forces of the Born charges. A mode's diffusivity sums its couplings to the others by the heat flux, and we gave that sum's delta function a Gaussian's standard deviation of 1.2 meV, which is four spacings of the lower half of the modes. The modes have Bose–Einstein statistics, and the structure is frozen at every temperature. Anharmonicity, the long free paths of sound waves, any electrons' heat and a film's interfaces are left out.", "known_error": "It usually reads low, and it failed its check on films. For about 55 bulk oxide glasses at room temperature, it gave a median 0.8 of the measured value, and 0.65 to 1.1 for eight in ten. About a quarter of those were measured as diffusivities, which we multiplied by our own heat capacities. For 19 oxide and nitride films the median was 0.8 too, but that range was 0.5 to 1.6, and it predicted the changes between one laboratory's films no better than assuming none. In–Zn and In–Ga–Zn oxides read 0.45 to 0.75, and no oxide of Hf or Zr could be checked. Other temperatures are nearly unchecked, and the cold values can be much lower still, as Si₃N₄'s was at 100 K.", "at_300_k_w_per_m_k": 0.634, "along_x_y_and_z_at_300_k_w_per_m_k": [0.64, 0.623, 0.639], "by_temperature_w_per_m_k": {"100 K": 0.343, "150 K": 0.447, "200 K": 0.527, "250 K": 0.588, "300 K": 0.634, "400 K": 0.693, "500 K": 0.728, "600 K": 0.749}}, "dielectric_response": {"method": "Perturbation theory in r²SCAN+rVV10 by our DFT code, on a shifted 2×2×2 mesh, with the ions' part from the harmonic modes at Γ. One soft mode can dominate that part in a cell.", "known_error": "These weren't themselves checked against measurements. In 356 oxide cells both constants were a median 2% above those of a method in VASP, whose static constant erred by about 25% against measured oxides. That one was 1.6 to 1.8 times too high for five of nine films with much La or Zr, and only 0.4 to 0.6 of the four highest measured constants, those of Nb₂O₅, SrTa₂O₆, LaLuO₃ and a bismuth borate.", "electronic_dielectric_constant": 4.7, "static_dielectric_constant": 22.4, "mean_born_charges_e": {"Al": 2.76, "Hf": 4.23, "N": -2.92, "O": -2.38, "Sr": 2.61}}, "run_times": ["r²SCAN+rVV10 relaxation, perturbation theory with a field and Allen–Feldman sums in our DFT code (98 atoms): 882 s on 16 vCPUs (AMD EPYC)."]}